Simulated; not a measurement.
{"formula": "LiSbBr6", "space_group": "C2/m", "property": "electric field gradients and quadrupole couplings", "method": {"name": "r²SCAN+rVV10", "program": "dft", "known_error": "In our tests on 74 crystals, 83 quadrupole couplings of various elements lay typically 10% from the measured ones, and within 25% four times in five, though small ones can be far off."}, "notes": ["The gradients are for atoms at rest. Vzz is the tensor's principal value of largest size. A coupling is the size of eQVzz/h, for the isotope's tabulated quadrupole moment Q (Stone, IAEA, INDC(NDS)-0833, 2021). A site's number counts its element's sites in the structure's order.", "Spin–orbit coupling is left out, which can move the gradients at and beside Sb. In our tests it moved some heavy elements' by next to nothing, and Bi's in Bi₂Se₃ by over half."], "caution": "The crystal's structure or ground state is in some doubt; see the notes after the results.", "structure": {"cell": {"a": 8.462, "b": 13.144, "c": 6.679, "beta": 129.51}, "sites": [["Li", "2a", 0, 0, 0], ["Sb", "2c", 0, 0, 0.5], ["Br", "4i", 0.3169, 0, 0.5252], ["Br", "8j", 0.1593, 0.1364, 0.8576]], "relaxed_in": "r²SCAN+rVV10", "starting_structure": "a calculated one from the Alexandria database"}, "values": {"sites": {"Li": {"Vzz_1e21_V_per_m2": 0.041, "asymmetry": 0.12, "isotope": "7Li", "quadrupole_coupling_size_MHz": 0.039, "highest_NQR_line_MHz": 0.02}, "Sb": {"Vzz_1e21_V_per_m2": -0.62, "asymmetry": 0.44, "isotope": "121Sb", "quadrupole_coupling_size_MHz": 8.14, "highest_NQR_line_MHz": 2.36}, "Br1": {"Vzz_1e21_V_per_m2": 53.8, "asymmetry": 0.19, "Vzz_axis": "along a (towards a neighbouring Sb)", "isotope": "79Br", "quadrupole_coupling_size_MHz": 402, "highest_NQR_line_MHz": 202}, "Br2": {"Vzz_1e21_V_per_m2": 53.4, "asymmetry": 0.22, "Vzz_axis": "towards a neighbouring Sb", "isotope": "79Br", "quadrupole_coupling_size_MHz": 399, "highest_NQR_line_MHz": 201}}}, "ground_state": {"method": "r²SCAN+rVV10", "program": "dft", "energy_above_hull_meV_per_atom": 36, "magnetic_order": "none"}, "notes_on_the_results": {"notes": ["By Löwdin's projections, Br1's p orbital along the axis of Vzz holds 1.45 electrons, and the two across it 1.94 each on average; Br2's p orbital along the axis of Vzz holds 1.44 electrons, and the two across it 1.94 each on average. These counts move charge from anions to cations, so they compare only between sites with like neighbours, and to about 0.03 electron. In our tests such counts followed large changes of a gradient, but not always those of about 10%.", "The remaining notes are on the crystal's structure and ground state.", "At its size, the gap in r²SCAN+rVV10 is typically 20 to 40% too narrow, by our tests, and can be under half the real one."]}, "run_times": {"this_property": ["r²SCAN+rVV10 single point with electric field gradients (8 atoms, 144 k-points): 24 s on 4 vCPUs (Intel Xeon).", "r²SCAN+rVV10 single point (8 atoms, 144 k-points): 33 s on 4 vCPUs (Intel Xeon).", "Together these used 3.8 vCPU-minutes."]}}